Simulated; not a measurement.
{"formula": "LiSiS2", "space_group": "P2/m", "property": "band gap", "method": {"name": "HSE06, without phonons or spin–orbit coupling, but for the values that name the coupling", "program": "dft", "known_error": "In our tests on 150 semiconductors to which it gave 1 to 4 eV, HSE06 missed the measured gap by 0.3 eV on average, and was up to about 1 eV too narrow in ionic ones."}, "notes": ["HSE06's band edges were sought on its k-mesh, at points where the ground state's bands lie at or near their edges, and where its own levels pointed to a narrower gap. So a place that symmetry doesn't fix is usually taken from those bands, and is only rough.", "Coordinates of k are in the reciprocal axes of the conventional cell."], "values": {"band_gap_eV": 2.92, "gap_type": "direct", "valence_top_at": "near k = (0.06, 0, 0.21)", "conduction_bottom_at": "near k = (0.06, 0, 0.21)", "least_direct_gap_eV": 2.92, "band_gap_with_spin_orbit_eV": 2.92}, "structure": {"cell": {"a": 6.269, "b": 3.453, "c": 6.95, "beta": 94.5}, "sites": [["Li", "1a", 0, 0, 0], ["Li", "1c", 0, 0, 0.5], ["Si", "2n", 0.4646, 0.5, 0.3339], ["S", "2m", 0.3558, 0, 0.7652], ["S", "2n", 0.14, 0.5, 0.2539]], "relaxed_in": "r²SCAN", "starting_structure": "a calculated one from the Alexandria database"}, "ground_state": {"method": "r²SCAN", "program": "dft", "energy_above_hull_meV_per_atom": 32, "band_gap_eV": 2.33, "magnetic_order": "none"}, "notes_on_the_results": {"notes": ["The valence bands are as high at Γ, to within 0.01 eV.", "Spin–orbit coupling doesn't change the gap in r²SCAN on this structure, and so is taken not to change HSE06's."]}, "run_times": {"this_property": ["HSE06 single point with band energies (8 atoms, 72 k-points, bands at 7 k-points): 12 s on 16 vCPUs (Intel Xeon).", "r²SCAN+SOC single point with band energies (8 atoms, 60 k-points, with a search for the band edges over many further k-points): 8 s on 16 vCPUs (Intel Xeon).", "Together these used 5.3 vCPU-minutes.", "Of these, the runs added for a study of the band edges with spin–orbit coupling (methods run: r²SCAN+SOC) used 2.1 vCPU-minutes.", "A calculation may also rest on runs that weren't added for it."]}}